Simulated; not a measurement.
{"formula": "Ag2CuF6", "space_group": "P2_1/c", "property": "magnetic ground state among collinear orders", "method": {"name": "r²SCAN+U (U = 3 eV on Cu)", "program": "dft", "known_error": "It can choose the wrong order, or give one to a crystal that really has none, and on three antiferromagnets of divalent Cu in our tests, r²SCAN with a U made the strongest coupling 1.3 to 1.9 times the measured one. Its competing phases and elements may have used one too. Put on one zero, their energies agreed within 0.13 meV per atom in nine of ten, but about one magnetic run in fifty ended in another state."}, "notes": ["The moments are spins alone, and a site's is that within a sphere whose radius is about 0.4 of its atom's shortest bond.", "A label such as F2 counts that element's sites, in the structure's order.", "Where Cu is beyond divalent, the gap and the moments can be false: r²SCAN with a U gave both to LaCuO₃, whose films are paramagnetic metals (Wang et al., arXiv:2504.07369, 2025).", "With a U, an order of the d orbitals can distort a crystal far more than it really does."], "caution": "Some of these results are doubtful; see the notes after them.", "values": {"magnetic_order": "antiferromagnetic", "kind_of_order_is_decided_in_this_method": true, "net_moment_μB_per_formula_unit": 0.0, "site_moments_μB": {"Ag": [0.52, -0.52], "Cu": [0.76, -0.76], "F2": [0.04, -0.04], "F1": [0.04, -0.04]}, "list_of_orders_from_another_structure_or_filling": [{"order": "the ground state's order (spins opposed in all of the Ag–Ag pairs at 3.49 Å, all of the Ag–Cu pairs at 3.60 Å, half at 3.78 Å and half of the Cu–Cu pairs at 6.31 Å)", "energy_meV_per_magnetic_atom": -33}, {"order": "spins opposed in all of the Ag–Ag pairs at 3.49 Å, none of the Ag–Cu pairs at 3.60 Å, half at 3.78 Å and half of the Cu–Cu pairs at 6.31 Å", "energy_meV_per_magnetic_atom": -31}, {"order": "spins opposed in none of the Ag–Ag pairs at 3.49 Å, all of the Ag–Cu pairs at 3.60 Å, half at 3.78 Å and half of the Cu–Cu pairs at 6.31 Å", "energy_meV_per_magnetic_atom": -31}, {"order": "Ag opposed to Cu (spins opposed in none of the Ag–Ag pairs at 3.49 Å, all of the Ag–Cu pairs at 3.60 Å, all at 3.78 Å and none of the Cu–Cu pairs at 6.31 Å)", "energy_meV_per_magnetic_atom": -28}, {"order": "parallel spins", "energy_meV_per_magnetic_atom": 0}]}, "structure": {"cell": {"a": 4.864, "b": 4.769, "c": 11.173, "beta": 107.88}, "sites": [["Ag", "4e", 0.3259, 0.0097, 0.336], ["Cu", "2a", 0, 0, 0], ["F", "4e", 0.0693, 0.6718, 0.3573], ["F", "4e", 0.2545, 0.2028, 0.4931], ["F", "4e", 0.3825, 0.6772, 0.6739]], "relaxed_in": "r²SCAN+U (U = 3 eV on Cu)", "starting_structure": "a calculated one from the Open Quantum Materials Database"}, "ground_state": {"method": "r²SCAN+U", "program": "dft", "energy_above_hull_meV_per_atom": 18}, "notes_on_the_results": {"notes": ["By their coarse meshes of k-points, the list's energies can be several meV off.", "The runs in the list of orders had another structure, spin state or filling of the orbitals than the ground state, so their energies don't measure the coupling of its spins.", "The crystal's relaxation began in space group P4_2/mnm with 18 atoms in the primitive cell, and didn't keep that symmetry.", "Spins are opposed in all of the Ag–Ag pairs at 3.54 Å and in all of the Ag–Cu pairs at 3.60 Å. The spins form alternating (100) layers, 1.6 Å apart. In the usual tetragonal axes of the undistorted crystal, they are (101) layers.", "This is the lowest state found from 28 collinear starts. The list's distances and energies, per Ag or Cu atom, are from rougher runs with fewer k-points, on the structure to which parallel spins first relaxed. With the two compared states relaxed and with the full k-points, this state lies 40 meV per Ag or Cu atom below parallel spins. The list leaves out further states, from −29 up. In the list, the state at 0 is a metal.", "Parallel spins gain 68 meV per Ag or Cu atom by a distortion that changes the crystal's symmetry, to which an opposed order led, and the comparison allows for that.", "The electrons with a U may settle in several states, and this is the lowest that a search found in this cell. The orbitals with a U have less symmetry than the starting structure, and the atoms were free to follow.", "The crystal has moments on Ag, which has no U, and in our tests on such compounds the gap in r²SCAN+U was typically a third of HSE06's."]}}